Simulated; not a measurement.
{"material": "amorphous Ba₂Lu₂O₅ on GaN", "family": "amorphous insulators on GaN and silicon carbide", "design": {"channel": "GaN", "host": "Lu", "guest": "Ba", "share": 0.5, "nitrogen": 0}, "what": "one periodic stack of amorphous Ba₂Lu₂O₅ and GaN(0001), with two interfaces", "formula": "Ba22Ga120Lu22H18N120O64", "method": "Quenched from the melt with the learned potential PET-MAD, and partly relaxed in r²SCAN with the channel's inner planes held. The barriers use this stack's line-up, HSE06 edges for the channel, and dielectric-dependent PBE0 edges for the vibrating glass. The channel is two mirrored halves, whose backs are capped with hydrogen and face each other across a gap.", "check_against_measurements": {"summary": "Barriers for holes were compared with 18 photoemission values from three groups, mostly of simple oxides on GaN. A change of insulator within one group's values was 0.63 eV off, against 1.03 eV for predicting no change, but among the metal oxides alone it was hardly better than predicting no change. Barriers for electrons failed the same check (1.6 eV off, no better than no change), and oxynitrides, the interface's own dipole and the other properties are unchecked.", "properties": {"barrier for holes": {"bar": "missed, with an error in a change of 0.63 eV, where 0.5 was allowed and predicting no change gives 1.03", "least_change_taken_as_resolved": "0.65 eV"}}, "failed": {"barrier for electrons": "an error in a change of 1.63 eV, against a bar of 0.50 and 1.60 for predicting no change"}}, "known_limit": "Against 12 measured cases on GaN and SiC, ten of this method's conduction edges were within about 0.8 eV, as often high as low. MgO's was about 3 eV too low, and that of an oxide of Al and Ti 1.5 eV too high. So a change in the barrier for electrons between insulators was no better than predicting none.", "caveats": ["By our own rule, a cell is partly crystallised if its cations' strongest Bragg peak is over half a perfect crystal's. Glassy ones have 0.15 to 0.4 of it, and some lie between.", "The hybrid's gaps of these glasses can miss those of real films by about 2 eV either way. Silica's is 9.9 eV against a measured 8.9 (Afanas'ev and Stesmans, 2000), and MgO's barriers on GaN are 2.3 eV for holes and 0.1 for electrons, against a measured 1.2 and 2.8 (Supardan and colleagues, 2019)."], "quench_ps": 13.8, "partly_crystallised": false, "strongest_bragg_peak_of_the_cations": 0.212, "barriers_ev": {"electrons": 1.802, "holes": -0.09}, "r2scan_gap_at_one_k_point_ev": 1.174, "largest_force_left_ev_angstrom": 0.137, "structure_from_learned_potential": {"lattice_angstrom": [[9.567, 5.524, 0.0], [-9.567, 5.524, 0.0], [0.0, 0.0, 49.217]], "sites_fractional": [["Ga", 0.9954, 0.498, 0.5696], ["Ga", 0.1688, 0.83, 0.5727], ["Ga", 0.9864, 0.986, 0.5712], ["Ga", 0.1682, 0.343, 0.5734], ["Ga", 0.353, 0.6729, 0.5692], ["Ga", 0.3309, 0.1688, 0.5742], ["Ga", 0.5223, 0.5055, 0.5676], ["Ga", 0.6697, 0.8434, 0.5598], ["Ga", 0.4991, 0.009, 0.573], ["Ga", 0.6667, 0.3336, 0.5611], ["Ga", 0.8142, 0.656, 0.5688], ["Ga", 0.8394, 0.175, 0.5723], ["N", 0.1739, 0.6639, 0.5585], ["N", 0.3295, 0.0022, 0.5587], ["N", 0.1594, 0.165, 0.5607], ["N", 0.3461, 0.4996, 0.5582], ["N", 0.5038, 0.8465, 0.5558], ["N", 0.4968, 0.3288, 0.5559], ["N", 0.6683, 0.678, 0.5529], ["N", 0.8364, 0.0099, 0.5559], ["N", 0.6701, 0.1679, 0.557], ["N", 0.8329, 0.5019, 0.5553], ["N", 0.9951, 0.8212, 0.5585], ["N", 0.0026, 0.3365, 0.5569], ["Ga", 0.1674, 0.6668, 0.5182], ["Ga", 0.3324, 0.0006, 0.5187], ["Ga", 0.1661, 0.1671, 0.5193], ["Ga", 0.3335, 0.4989, 0.5178], ["Ga", 0.4975, 0.8348, 0.5159], ["Ga", 0.4965, 0.3313, 0.516], ["Ga", 0.667, 0.6664, 0.5142], ["Ga", 0.8373, 0.0045, 0.5161], ["Ga", 0.6672, 0.1637, 0.5168], ["Ga", 0.8358, 0.502, 0.5156], ["Ga", 0.0006, 0.8322, 0.5181], ["Ga", 0.0008, 0.3335, 0.5177], ["N", 0.0, 0.5, 0.5043], ["N", 0.1667, 0.8333, 0.5043], ["N", 0.0, 0.0, 0.5043], ["N", 0.1667, 0.3333, 0.5043], ["N", 0.3333, 0.6667, 0.5043], ["N", 0.3333, 0.1667, 0.5043], ["N", 0.5, 0.5, 0.5043], ["N", 0.6667, 0.8333, 0.5043], ["N", 0.5, 0.0, 0.5043], ["N", 0.6667, 0.3333, 0.5043], ["N", 0.8333, 0.6667, 0.5043], ["N", 0.8333, 0.1667, 0.5043], ["Ga", 0.0, 0.5, 0.4645], ["Ga", 0.1667, 0.8333, 0.4645], ["Ga", 0.0, 0.0, 0.4645], ["Ga", 0.1667, 0.3333, 0.4645], ["Ga", 0.3333, 0.6667, 0.4645], ["Ga", 0.3333, 0.1667, 0.4645], ["Ga", 0.5, 0.5, 0.4645], ["Ga", 0.6667, 0.8333, 0.4645], ["Ga", 0.5, 0.0, 0.4645], ["Ga", 0.6667, 0.3333, 0.4645], ["Ga", 0.8333, 0.6667, 0.4645], ["Ga", 0.8333, 0.1667, 0.4645], ["N", 0.1667, 0.6667, 0.4515], ["N", 0.3333, 1.0, 0.4515], ["N", 0.1667, 0.1667, 0.4515], ["N", 0.3333, 0.5, 0.4515], ["N", 0.5, 0.8333, 0.4515], ["N", 0.5, 0.3333, 0.4515], ["N", 0.6667, 0.6667, 0.4515], ["N", 0.8333, 1.0, 0.4515], ["N", 0.6667, 0.1667, 0.4515], ["N", 0.8333, 0.5, 0.4515], ["N", 0.0, 0.8333, 0.4515], ["N", 1.0, 0.3333, 0.4515], ["Ga", 0.1667, 0.6667, 0.4118], ["Ga", 0.3333, 1.0, 0.4118], ["Ga", 0.1667, 0.1667, 0.4118], ["Ga", 0.3333, 0.5, 0.4118], ["Ga", 0.5, 0.8333, 0.4118], ["Ga", 0.5, 0.3333, 0.4118], ["Ga", 0.6667, 0.6667, 0.4118], ["Ga", 0.8333, 1.0, 0.4118], ["Ga", 0.6667, 0.1667, 0.4118], ["Ga", 0.8333, 0.5, 0.4118], ["Ga", 0.0, 0.8333, 0.4118], ["Ga", 1.0, 0.3333, 0.4118], ["N", 0.0, 0.5, 0.3988], ["N", 0.1667, 0.8333, 0.3988], ["N", 0.0, 0.0, 0.3988], ["N", 0.1667, 0.3333, 0.3988], ["N", 0.3333, 0.6667, 0.3988], ["N", 0.3333, 0.1667, 0.3988], ["N", 0.5, 0.5, 0.3988], ["N", 0.6667, 0.8333, 0.3988], ["N", 0.5, 0.0, 0.3988], ["N", 0.6667, 0.3333, 0.3988], ["N", 0.8333, 0.6667, 0.3988], ["N", 0.8333, 0.1667, 0.3988], ["Ga", 0.0, 0.5, 0.359], ["Ga", 0.1667, 0.8333, 0.359], ["Ga", 0.0, 0.0, 0.359], ["Ga", 0.1667, 0.3333, 0.359], ["Ga", 0.3333, 0.6667, 0.359], ["Ga", 0.3333, 0.1667, 0.359], ["Ga", 0.5, 0.5, 0.359], ["Ga", 0.6667, 0.8333, 0.359], ["Ga", 0.5, 0.0, 0.359], ["Ga", 0.6667, 0.3333, 0.359], ["Ga", 0.8333, 0.6667, 0.359], ["Ga", 0.8333, 0.1667, 0.359], ["N", 0.1667, 0.6667, 0.346], ["N", 0.3333, 1.0, 0.346], ["N", 0.1667, 0.1667, 0.346], ["N", 0.3333, 0.5, 0.346], ["N", 0.5, 0.8333, 0.346], ["N", 0.5, 0.3333, 0.346], ["N", 0.6667, 0.6667, 0.346], ["N", 0.8333, 1.0, 0.346], ["N", 0.6667, 0.1667, 0.346], ["N", 0.8333, 0.5, 0.346], ["N", 0.0, 0.8333, 0.346], ["N", 1.0, 0.3333, 0.346], ["H", 0.3333, 1.0, 0.3253], ["H", 0.1667, 0.1667, 0.3253], ["H", 0.3333, 0.5, 0.3253], ["H", 0.5, 0.8333, 0.3253], ["H", 0.6667, 0.6667, 0.3253], ["H", 0.6667, 0.1667, 0.3253], ["H", 0.8333, 0.5, 0.3253], ["H", 0.0, 0.8333, 0.3253], ["H", 1.0, 0.3333, 0.3253], ["Ga", 0.9962, 0.4996, 0.009], ["Ga", 0.1644, 0.8381, 0.9972], ["Ga", 0.0009, 0.0002, 0.0002], ["Ga", 0.1548, 0.3325, 0.001], ["Ga", 0.3354, 0.6637, 0.9959], ["Ga", 0.3314, 0.185, 0.0016], ["Ga", 0.5114, 0.5086, 0.0006], ["Ga", 0.667, 0.8358, 0.0081], ["Ga", 0.4941, 0.0059, 0.9981], ["Ga", 0.6679, 0.3355, 0.9988], ["Ga", 0.838, 0.6708, 0.9974], ["Ga", 0.821, 0.1605, 0.9978], ["N", 0.1692, 0.6689, 0.0107], ["N", 0.328, 0.0069, 0.0117], ["N", 0.1594, 0.1702, 0.0144], ["N", 0.3335, 0.4993, 0.0119], ["N", 0.4961, 0.835, 0.0111], ["N", 0.5064, 0.3409, 0.0136], ["N", 0.675, 0.6729, 0.0141], ["N", 0.8339, 0.0036, 0.0134], ["N", 0.6614, 0.1659, 0.0128], ["N", 0.831, 0.5037, 0.0136], ["N", 0.0007, 0.8332, 0.013], ["N", 0.9866, 0.3271, 0.014], ["Ga", 0.17, 0.6702, 0.0527], ["Ga", 0.3324, 0.0011, 0.0519], ["Ga", 0.166, 0.1667, 0.0534], ["Ga", 0.3336, 0.4999, 0.052], ["Ga", 0.4972, 0.8339, 0.0528], ["Ga", 0.5011, 0.3339, 0.053], ["Ga", 0.6681, 0.6654, 0.0538], ["Ga", 0.8361, 0.0029, 0.0535], ["Ga", 0.6662, 0.1667, 0.0522], ["Ga", 0.83, 0.5003, 0.0536], ["Ga", 0.0001, 0.8329, 0.0523], ["Ga", 0.9983, 0.33, 0.0539], ["N", 0.0, 0.5, 0.0658], ["N", 0.1667, 0.8333, 0.0658], ["N", 0.0, 0.0, 0.0658], ["N", 0.1667, 0.3333, 0.0658], ["N", 0.3333, 0.6667, 0.0658], ["N", 0.3333, 0.1667, 0.0658], ["N", 0.5, 0.5, 0.0658], ["N", 0.6667, 0.8333, 0.0658], ["N", 0.5, 0.0, 0.0658], ["N", 0.6667, 0.3333, 0.0658], ["N", 0.8333, 0.6667, 0.0658], ["N", 0.8333, 0.1667, 0.0658], ["Ga", 0.0, 0.5, 0.1055], ["Ga", 0.1667, 0.8333, 0.1055], ["Ga", 0.0, 0.0, 0.1055], ["Ga", 0.1667, 0.3333, 0.1055], ["Ga", 0.3333, 0.6667, 0.1055], ["Ga", 0.3333, 0.1667, 0.1055], ["Ga", 0.5, 0.5, 0.1055], ["Ga", 0.6667, 0.8333, 0.1055], ["Ga", 0.5, 0.0, 0.1055], ["Ga", 0.6667, 0.3333, 0.1055], ["Ga", 0.8333, 0.6667, 0.1055], ["Ga", 0.8333, 0.1667, 0.1055], ["N", 0.1667, 0.6667, 0.1185], ["N", 0.3333, 1.0, 0.1185], ["N", 0.1667, 0.1667, 0.1185], ["N", 0.3333, 0.5, 0.1185], ["N", 0.5, 0.8333, 0.1185], ["N", 0.5, 0.3333, 0.1185], ["N", 0.6667, 0.6667, 0.1185], ["N", 0.8333, 1.0, 0.1185], ["N", 0.6667, 0.1667, 0.1185], ["N", 0.8333, 0.5, 0.1185], ["N", 0.0, 0.8333, 0.1185], ["N", 1.0, 0.3333, 0.1185], ["Ga", 0.1667, 0.6667, 0.1583], ["Ga", 0.3333, 1.0, 0.1583], ["Ga", 0.1667, 0.1667, 0.1583], ["Ga", 0.3333, 0.5, 0.1583], ["Ga", 0.5, 0.8333, 0.1583], ["Ga", 0.5, 0.3333, 0.1583], ["Ga", 0.6667, 0.6667, 0.1583], ["Ga", 0.8333, 1.0, 0.1583], ["Ga", 0.6667, 0.1667, 0.1583], ["Ga", 0.8333, 0.5, 0.1583], ["Ga", 0.0, 0.8333, 0.1583], ["Ga", 1.0, 0.3333, 0.1583], ["N", 0.0, 0.5, 0.1713], ["N", 0.1667, 0.8333, 0.1713], ["N", 0.0, 0.0, 0.1713], ["N", 0.1667, 0.3333, 0.1713], ["N", 0.3333, 0.6667, 0.1713], ["N", 0.3333, 0.1667, 0.1713], ["N", 0.5, 0.5, 0.1713], ["N", 0.6667, 0.8333, 0.1713], ["N", 0.5, 0.0, 0.1713], ["N", 0.6667, 0.3333, 0.1713], ["N", 0.8333, 0.6667, 0.1713], ["N", 0.8333, 0.1667, 0.1713], ["Ga", 0.0, 0.5, 0.2111], ["Ga", 0.1667, 0.8333, 0.2111], ["Ga", 0.0, 0.0, 0.2111], ["Ga", 0.1667, 0.3333, 0.2111], ["Ga", 0.3333, 0.6667, 0.2111], ["Ga", 0.3333, 0.1667, 0.2111], ["Ga", 0.5, 0.5, 0.2111], ["Ga", 0.6667, 0.8333, 0.2111], ["Ga", 0.5, 0.0, 0.2111], ["Ga", 0.6667, 0.3333, 0.2111], ["Ga", 0.8333, 0.6667, 0.2111], ["Ga", 0.8333, 0.1667, 0.2111], ["N", 0.1667, 0.6667, 0.2241], ["N", 0.3333, 1.0, 0.2241], ["N", 0.1667, 0.1667, 0.2241], ["N", 0.3333, 0.5, 0.2241], ["N", 0.5, 0.8333, 0.2241], ["N", 0.5, 0.3333, 0.2241], ["N", 0.6667, 0.6667, 0.2241], ["N", 0.8333, 1.0, 0.2241], ["N", 0.6667, 0.1667, 0.2241], ["N", 0.8333, 0.5, 0.2241], ["N", 0.0, 0.8333, 0.2241], ["N", 1.0, 0.3333, 0.2241], ["H", 0.3333, 1.0, 0.2448], ["H", 0.1667, 0.1667, 0.2448], ["H", 0.3333, 0.5, 0.2448], ["H", 0.5, 0.8333, 0.2448], ["H", 0.6667, 0.6667, 0.2448], ["H", 0.6667, 0.1667, 0.2448], ["H", 0.8333, 0.5, 0.2448], ["H", 0.0, 0.8333, 0.2448], ["H", 1.0, 0.3333, 0.2448], ["O", 0.0531, 0.4202, 0.7253], ["Lu", 0.6322, 0.7051, 0.754], ["Ba", 0.6202, 0.311, 0.6329], ["O", 0.5402, 0.5478, 0.9641], ["Lu", 0.6012, 0.5871, 0.6928], ["O", 0.1128, 0.6801, 0.7616], ["Lu", 0.3193, 0.2106, 0.888], ["O", 0.4612, 0.5242, 0.7298], ["O", 0.5886, 0.5888, 0.7951], ["O", 0.1593, 0.0352, 0.9126], ["O", 0.1265, 0.3557, 0.9648], ["Ba", 0.966, 0.3525, 0.8712], ["O", 0.5877, 0.0117, 0.6694], ["O", 0.9589, 0.8699, 0.8471], ["Lu", 0.6396, 0.9482, 0.861], ["Lu", 0.5285, 0.4445, 0.8309], ["O", 0.1753, 0.8064, 0.6098], ["Lu", 0.5791, 0.1919, 0.8793], ["Lu", 0.9309, 0.6805, 0.8621], ["Ba", 0.9171, 0.9242, 0.7004], ["Lu", 0.3362, 0.4415, 0.9506], ["O", 0.518, 0.4062, 0.6685], ["Ba", 0.2975, 0.962, 0.745], ["O", 0.9405, 0.6837, 0.8026], ["O", 0.3508, 0.2071, 0.6106], ["O", 0.3997, 0.6973, 0.6057], ["Ba", 0.0987, 0.1203, 0.6327], ["O", 0.8305, 0.8334, 0.773], ["O", 0.7863, 0.1209, 0.9611], ["Ba", 0.9092, 0.7222, 0.6338], ["O", 0.6559, 0.8625, 0.7234], ["Ba", 0.704, 0.0388, 0.7735], ["Lu", 0.4469, 0.6946, 0.8135], ["Ba", 0.7882, 0.3981, 0.8129], ["O", 0.5013, 0.2728, 0.8066], ["O", 0.3708, 0.8257, 0.8312], ["Ba", 0.1492, 0.3003, 0.8134], ["O", 0.8272, 0.4648, 0.762], ["Lu", 0.9593, 0.3428, 0.6395], ["O", 0.1377, 0.5447, 0.6568], ["Ba", 0.5697, 0.3598, 0.7531], ["O", 0.747, 0.6308, 0.7281], ["Lu", 0.6529, 0.1728, 0.9375], ["O", 0.0894, 0.9208, 0.6614], ["O", 0.0036, 0.9955, 0.9638], ["Ba", 0.5923, 0.8287, 0.9318], ["O", 0.0532, 0.6058, 0.8456], ["O", 0.17, 0.3955, 0.6095], ["O", 0.1755, 0.5225, 0.8986], ["Lu", 0.3106, 0.0613, 0.9453], ["Ba", 0.334, 0.9786, 0.6476], ["Ba", 0.9915, 0.1589, 0.9326], ["O", 0.7502, 0.7463, 0.6664], ["O", 0.1543, 0.2286, 0.8682], ["Ba", 0.0758, 0.5743, 0.9408], ["O", 0.1655, 0.8437, 0.9592], ["O", 0.8499, 0.8887, 0.9109], ["O", 0.5194, 0.0358, 0.6089], ["Lu", 0.9843, 0.0093, 0.877], ["O", 0.324, 0.2347, 0.9656], ["O", 0.6636, 0.545, 0.5964], ["Ba", 0.4393, 0.51, 0.6308], ["O", 0.4542, 0.6465, 0.675], ["O", 0.6959, 0.3446, 0.9625], ["O", 0.2116, 0.5509, 0.7941], ["Lu", 0.4131, 0.057, 0.8235], ["O", 0.0514, 0.8471, 0.7276], ["Ba", 0.2781, 0.8034, 0.8807], ["O", 0.9305, 0.2813, 0.7923], ["O", 0.6575, 0.8393, 0.8273], ["O", 0.5078, 0.7863, 0.7748], ["Lu", 0.1558, 0.7239, 0.8064], ["Ba", 0.3159, 0.6375, 0.7448], ["Lu", 0.1889, 0.6217, 0.6185], ["O", 0.8532, 0.6655, 0.9608], ["O", 0.9879, 0.696, 0.9036], ["Ba", 0.2171, 0.4094, 0.6914], ["O", 0.6255, 0.1234, 0.8413], ["Ba", 0.6659, 0.4878, 0.9248], ["O", 0.9132, 0.9224, 0.6051], ["Lu", 0.5068, 0.8373, 0.694], ["O", 0.5868, 0.1417, 0.743], ["O", 0.4902, 0.7394, 0.8839], ["Lu", 0.9234, 0.705, 0.7585], ["Lu", 0.3485, 0.5266, 0.881], ["O", 0.3704, 0.4985, 0.8384], ["O", 0.5813, 0.0171, 0.9006], ["O", 0.8215, 0.3761, 0.6631], ["Lu", 0.7952, 0.761, 0.8144], ["O", 0.4765, 0.0181, 0.9612], ["O", 0.5179, 0.3458, 0.8688], ["Lu", 0.0089, 0.4522, 0.7646], ["O", 0.7363, 0.5764, 0.8432], ["O", 0.8471, 0.1788, 0.6092], ["Ba", 0.7716, 0.2147, 0.7024], ["O", 0.77, 0.3197, 0.9028], ["Lu", 0.9799, 0.8366, 0.9348], ["Ba", 0.0501, 0.6492, 0.6974], ["O", 0.3131, 0.8037, 0.7064], ["O", 0.9946, 0.2155, 0.6678], ["O", 0.3395, 0.6461, 0.9586], ["O", 0.3496, 0.0589, 0.8635], ["O", 0.4691, 0.1876, 0.9174], ["O", 0.9718, 0.5003, 0.6065], ["Ba", 0.6716, 0.9351, 0.6291], ["O", 0.8508, 0.0833, 0.8693], ["O", 0.3787, 0.4107, 0.9112], ["O", 0.256, 0.9403, 0.7955]]}, "structure_after_r2scan": {"lattice_angstrom": [[9.567, 5.524, 0.0], [-9.567, 5.524, 0.0], [0.0, 0.0, 49.217]], "sites_fractional": [["Ga", 0.9975, 0.4961, 0.5701], ["Ga", 0.1716, 0.8262, 0.5733], ["Ga", 0.9889, 0.985, 0.5721], ["Ga", 0.1689, 0.3388, 0.5735], ["Ga", 0.3551, 0.6711, 0.5697], ["Ga", 0.3343, 0.1698, 0.5736], ["Ga", 0.5212, 0.503, 0.5677], ["Ga", 0.6698, 0.8414, 0.5606], ["Ga", 0.4994, 0.007, 0.574], ["Ga", 0.6682, 0.3375, 0.5636], ["Ga", 0.8169, 0.6553, 0.5691], ["Ga", 0.8392, 0.1741, 0.5724], ["N", 0.1757, 0.6615, 0.5582], ["N", 0.3309, 0.0003, 0.559], ["N", 0.1606, 0.1627, 0.5603], ["N", 0.3457, 0.4975, 0.558], ["N", 0.5045, 0.8452, 0.556], ["N", 0.4985, 0.329, 0.5552], ["N", 0.6691, 0.6763, 0.5533], ["N", 0.8373, 0.0077, 0.5564], ["N", 0.6694, 0.1693, 0.5578], ["N", 0.8362, 0.5016, 0.5554], ["N", 0.9979, 0.8206, 0.5587], ["N", 0.0036, 0.3343, 0.557], ["Ga", 0.1676, 0.6663, 0.5184], ["Ga", 0.3326, 0.0002, 0.5191], ["Ga", 0.166, 0.1667, 0.5195], ["Ga", 0.3335, 0.4985, 0.5181], ["Ga", 0.4976, 0.835, 0.5164], ["Ga", 0.4976, 0.3313, 0.5162], ["Ga", 0.6671, 0.6664, 0.5147], ["Ga", 0.8374, 0.0044, 0.5167], ["Ga", 0.6669, 0.1648, 0.5177], ["Ga", 0.8355, 0.5013, 0.5161], ["Ga", 0.001, 0.8318, 0.5186], ["Ga", 0.0009, 0.3334, 0.518], ["N", 0.0, 0.5, 0.5043], ["N", 0.1667, 0.8333, 0.5043], ["N", 0.0, 0.0, 0.5043], ["N", 0.1667, 0.3333, 0.5043], ["N", 0.3333, 0.6667, 0.5043], ["N", 0.3333, 0.1667, 0.5043], ["N", 0.5, 0.5, 0.5043], ["N", 0.6667, 0.8333, 0.5043], ["N", 0.5, 0.0, 0.5043], ["N", 0.6667, 0.3333, 0.5043], ["N", 0.8333, 0.6667, 0.5043], ["N", 0.8333, 0.1667, 0.5043], ["Ga", 0.0, 0.5, 0.4645], ["Ga", 0.1667, 0.8333, 0.4645], ["Ga", 0.0, 0.0, 0.4645], ["Ga", 0.1667, 0.3333, 0.4645], ["Ga", 0.3333, 0.6667, 0.4645], ["Ga", 0.3333, 0.1667, 0.4645], ["Ga", 0.5, 0.5, 0.4645], ["Ga", 0.6667, 0.8333, 0.4645], ["Ga", 0.5, 0.0, 0.4645], ["Ga", 0.6667, 0.3333, 0.4645], ["Ga", 0.8333, 0.6667, 0.4645], ["Ga", 0.8333, 0.1667, 0.4645], ["N", 0.1667, 0.6667, 0.4515], ["N", 0.3333, 1.0, 0.4515], ["N", 0.1667, 0.1667, 0.4515], ["N", 0.3333, 0.5, 0.4515], ["N", 0.5, 0.8333, 0.4515], ["N", 0.5, 0.3333, 0.4515], ["N", 0.6667, 0.6667, 0.4515], ["N", 0.8333, 1.0, 0.4515], ["N", 0.6667, 0.1667, 0.4515], ["N", 0.8333, 0.5, 0.4515], ["N", 0.0, 0.8333, 0.4515], ["N", 1.0, 0.3333, 0.4515], ["Ga", 0.1667, 0.6667, 0.4118], ["Ga", 0.3333, 1.0, 0.4118], ["Ga", 0.1667, 0.1667, 0.4118], ["Ga", 0.3333, 0.5, 0.4118], ["Ga", 0.5, 0.8333, 0.4118], ["Ga", 0.5, 0.3333, 0.4118], ["Ga", 0.6667, 0.6667, 0.4118], ["Ga", 0.8333, 1.0, 0.4118], ["Ga", 0.6667, 0.1667, 0.4118], ["Ga", 0.8333, 0.5, 0.4118], ["Ga", 0.0, 0.8333, 0.4118], ["Ga", 1.0, 0.3333, 0.4118], ["N", 0.0, 0.5, 0.3988], ["N", 0.1667, 0.8333, 0.3988], ["N", 0.0, 0.0, 0.3988], ["N", 0.1667, 0.3333, 0.3988], ["N", 0.3333, 0.6667, 0.3988], ["N", 0.3333, 0.1667, 0.3988], ["N", 0.5, 0.5, 0.3988], ["N", 0.6667, 0.8333, 0.3988], ["N", 0.5, 0.0, 0.3988], ["N", 0.6667, 0.3333, 0.3988], ["N", 0.8333, 0.6667, 0.3988], ["N", 0.8333, 0.1667, 0.3988], ["Ga", 0.0, 0.5, 0.359], ["Ga", 0.1667, 0.8333, 0.359], ["Ga", 0.0, 0.0, 0.359], ["Ga", 0.1667, 0.3333, 0.359], ["Ga", 0.3333, 0.6667, 0.359], ["Ga", 0.3333, 0.1667, 0.359], ["Ga", 0.5, 0.5, 0.359], ["Ga", 0.6667, 0.8333, 0.359], ["Ga", 0.5, 0.0, 0.359], ["Ga", 0.6667, 0.3333, 0.359], ["Ga", 0.8333, 0.6667, 0.359], ["Ga", 0.8333, 0.1667, 0.359], ["N", 0.1667, 0.6667, 0.346], ["N", 0.3333, 1.0, 0.346], ["N", 0.1667, 0.1667, 0.346], ["N", 0.3333, 0.5, 0.346], ["N", 0.5, 0.8333, 0.346], ["N", 0.5, 0.3333, 0.346], ["N", 0.6667, 0.6667, 0.346], ["N", 0.8333, 1.0, 0.346], ["N", 0.6667, 0.1667, 0.346], ["N", 0.8333, 0.5, 0.346], ["N", 0.0, 0.8333, 0.346], ["N", 1.0, 0.3333, 0.346], ["H", 0.3333, 1.0, 0.3253], ["H", 0.1667, 0.1667, 0.3253], ["H", 0.3333, 0.5, 0.3253], ["H", 0.5, 0.8333, 0.3253], ["H", 0.6667, 0.6667, 0.3253], ["H", 0.6667, 0.1667, 0.3253], ["H", 0.8333, 0.5, 0.3253], ["H", 0.0, 0.8333, 0.3253], ["H", 1.0, 0.3333, 0.3253], ["Ga", 0.9951, 0.4978, 0.0089], ["Ga", 0.1634, 0.8357, 0.9975], ["Ga", 0.9998, 0.9969, 0.9998], ["Ga", 0.1563, 0.33, 0.0007], ["Ga", 0.3326, 0.6612, 0.996], ["Ga", 0.3306, 0.1821, 0.0005], ["Ga", 0.5054, 0.505, 0.9985], ["Ga", 0.6669, 0.8349, 0.0074], ["Ga", 0.4937, 0.0028, 0.9986], ["Ga", 0.6674, 0.3325, 0.9984], ["Ga", 0.8363, 0.668, 0.9971], ["Ga", 0.8216, 0.1578, 0.9983], ["N", 0.1678, 0.6673, 0.0115], ["N", 0.3277, 0.0053, 0.012], ["N", 0.1593, 0.1672, 0.0142], ["N", 0.3317, 0.4975, 0.0123], ["N", 0.4954, 0.8323, 0.0116], ["N", 0.5054, 0.34, 0.0129], ["N", 0.671, 0.6692, 0.0131], ["N", 0.8343, 0.001, 0.0139], ["N", 0.6615, 0.1637, 0.0132], ["N", 0.8297, 0.5012, 0.0137], ["N", 0.999, 0.8301, 0.0132], ["N", 0.9875, 0.3263, 0.014], ["Ga", 0.1697, 0.6699, 0.0525], ["Ga", 0.3322, 0.0012, 0.0517], ["Ga", 0.1659, 0.1664, 0.0529], ["Ga", 0.3336, 0.4997, 0.0518], ["Ga", 0.4973, 0.8335, 0.0525], ["Ga", 0.501, 0.3341, 0.0522], ["Ga", 0.6676, 0.6649, 0.053], ["Ga", 0.8359, 0.0022, 0.0534], ["Ga", 0.666, 0.1665, 0.0521], ["Ga", 0.8298, 0.5001, 0.0533], ["Ga", 0.9999, 0.8326, 0.0521], ["Ga", 0.9984, 0.3299, 0.0536], ["N", 0.0, 0.5, 0.0658], ["N", 0.1667, 0.8333, 0.0658], ["N", 0.0, 0.0, 0.0658], ["N", 0.1667, 0.3333, 0.0658], ["N", 0.3333, 0.6667, 0.0658], ["N", 0.3333, 0.1667, 0.0658], ["N", 0.5, 0.5, 0.0658], ["N", 0.6667, 0.8333, 0.0658], ["N", 0.5, 0.0, 0.0658], ["N", 0.6667, 0.3333, 0.0658], ["N", 0.8333, 0.6667, 0.0658], ["N", 0.8333, 0.1667, 0.0658], ["Ga", 0.0, 0.5, 0.1055], ["Ga", 0.1667, 0.8333, 0.1055], ["Ga", 0.0, 0.0, 0.1055], ["Ga", 0.1667, 0.3333, 0.1055], ["Ga", 0.3333, 0.6667, 0.1055], ["Ga", 0.3333, 0.1667, 0.1055], ["Ga", 0.5, 0.5, 0.1055], ["Ga", 0.6667, 0.8333, 0.1055], ["Ga", 0.5, 0.0, 0.1055], ["Ga", 0.6667, 0.3333, 0.1055], ["Ga", 0.8333, 0.6667, 0.1055], ["Ga", 0.8333, 0.1667, 0.1055], ["N", 0.1667, 0.6667, 0.1185], ["N", 0.3333, 1.0, 0.1185], ["N", 0.1667, 0.1667, 0.1185], ["N", 0.3333, 0.5, 0.1185], ["N", 0.5, 0.8333, 0.1185], ["N", 0.5, 0.3333, 0.1185], ["N", 0.6667, 0.6667, 0.1185], ["N", 0.8333, 1.0, 0.1185], ["N", 0.6667, 0.1667, 0.1185], ["N", 0.8333, 0.5, 0.1185], ["N", 0.0, 0.8333, 0.1185], ["N", 1.0, 0.3333, 0.1185], ["Ga", 0.1667, 0.6667, 0.1583], ["Ga", 0.3333, 1.0, 0.1583], ["Ga", 0.1667, 0.1667, 0.1583], ["Ga", 0.3333, 0.5, 0.1583], ["Ga", 0.5, 0.8333, 0.1583], ["Ga", 0.5, 0.3333, 0.1583], ["Ga", 0.6667, 0.6667, 0.1583], ["Ga", 0.8333, 1.0, 0.1583], ["Ga", 0.6667, 0.1667, 0.1583], ["Ga", 0.8333, 0.5, 0.1583], ["Ga", 0.0, 0.8333, 0.1583], ["Ga", 1.0, 0.3333, 0.1583], ["N", 0.0, 0.5, 0.1713], ["N", 0.1667, 0.8333, 0.1713], ["N", 0.0, 0.0, 0.1713], ["N", 0.1667, 0.3333, 0.1713], ["N", 0.3333, 0.6667, 0.1713], ["N", 0.3333, 0.1667, 0.1713], ["N", 0.5, 0.5, 0.1713], ["N", 0.6667, 0.8333, 0.1713], ["N", 0.5, 0.0, 0.1713], ["N", 0.6667, 0.3333, 0.1713], ["N", 0.8333, 0.6667, 0.1713], ["N", 0.8333, 0.1667, 0.1713], ["Ga", 0.0, 0.5, 0.2111], ["Ga", 0.1667, 0.8333, 0.2111], ["Ga", 0.0, 0.0, 0.2111], ["Ga", 0.1667, 0.3333, 0.2111], ["Ga", 0.3333, 0.6667, 0.2111], ["Ga", 0.3333, 0.1667, 0.2111], ["Ga", 0.5, 0.5, 0.2111], ["Ga", 0.6667, 0.8333, 0.2111], ["Ga", 0.5, 0.0, 0.2111], ["Ga", 0.6667, 0.3333, 0.2111], ["Ga", 0.8333, 0.6667, 0.2111], ["Ga", 0.8333, 0.1667, 0.2111], ["N", 0.1667, 0.6667, 0.2241], ["N", 0.3333, 1.0, 0.2241], ["N", 0.1667, 0.1667, 0.2241], ["N", 0.3333, 0.5, 0.2241], ["N", 0.5, 0.8333, 0.2241], ["N", 0.5, 0.3333, 0.2241], ["N", 0.6667, 0.6667, 0.2241], ["N", 0.8333, 1.0, 0.2241], ["N", 0.6667, 0.1667, 0.2241], ["N", 0.8333, 0.5, 0.2241], ["N", 0.0, 0.8333, 0.2241], ["N", 1.0, 0.3333, 0.2241], ["H", 0.3333, 1.0, 0.2448], ["H", 0.1667, 0.1667, 0.2448], ["H", 0.3333, 0.5, 0.2448], ["H", 0.5, 0.8333, 0.2448], ["H", 0.6667, 0.6667, 0.2448], ["H", 0.6667, 0.1667, 0.2448], ["H", 0.8333, 0.5, 0.2448], ["H", 0.0, 0.8333, 0.2448], ["H", 1.0, 0.3333, 0.2448], ["O", 0.0588, 0.3871, 0.7265], ["Lu", 0.6442, 0.6771, 0.7553], ["Ba", 0.6165, 0.2781, 0.6359], ["O", 0.5235, 0.5424, 0.9623], ["Lu", 0.6023, 0.5448, 0.6948], ["O", 0.1249, 0.6535, 0.7621], ["Lu", 0.3315, 0.1947, 0.8871], ["O", 0.4677, 0.4915, 0.7318], ["O", 0.6088, 0.5706, 0.7963], ["O", 0.1623, 0.022, 0.9121], ["O", 0.1219, 0.3414, 0.965], ["Ba", 0.9867, 0.3404, 0.8735], ["O", 0.5985, 0.9832, 0.6696], ["O", 0.9725, 0.8578, 0.8475], ["Lu", 0.6547, 0.9304, 0.8619], ["Lu", 0.5474, 0.4253, 0.8312], ["O", 0.1809, 0.7939, 0.6098], ["Lu", 0.5955, 0.1766, 0.8794], ["Lu", 0.9523, 0.669, 0.8616], ["Ba", 0.9194, 0.8867, 0.7023], ["Lu", 0.3191, 0.4456, 0.9452], ["O", 0.4984, 0.3627, 0.67], ["Ba", 0.312, 0.9344, 0.7447], ["O", 0.9617, 0.668, 0.8053], ["O", 0.3647, 0.2196, 0.609], ["O", 0.4065, 0.6869, 0.6059], ["Ba", 0.1217, 0.1049, 0.6351], ["O", 0.8443, 0.8121, 0.7735], ["O", 0.7864, 0.1065, 0.9625], ["Ba", 0.917, 0.7041, 0.6337], ["O", 0.667, 0.8336, 0.724], ["Ba", 0.7181, 0.0098, 0.7756], ["Lu", 0.4612, 0.6743, 0.8145], ["Ba", 0.8041, 0.3698, 0.8153], ["O", 0.5208, 0.2503, 0.8077], ["O", 0.39, 0.8082, 0.8329], ["Ba", 0.1651, 0.2782, 0.814], ["O", 0.8416, 0.4402, 0.7654], ["Lu", 0.9645, 0.3269, 0.6404], ["O", 0.1423, 0.5316, 0.6573], ["Ba", 0.5848, 0.3314, 0.7548], ["O", 0.7577, 0.5991, 0.7295], ["Lu", 0.6545, 0.1569, 0.9381], ["O", 0.0983, 0.8997, 0.6625], ["O", 0.9913, 0.9788, 0.9637], ["Ba", 0.6018, 0.8096, 0.932], ["O", 0.0837, 0.5937, 0.8488], ["O", 0.1719, 0.3868, 0.6096], ["O", 0.1938, 0.4794, 0.9077], ["Lu", 0.313, 0.0514, 0.9449], ["Ba", 0.3339, 0.9306, 0.6526], ["Ba", 0.9863, 0.1443, 0.932], ["O", 0.7567, 0.6979, 0.6684], ["O", 0.1677, 0.2199, 0.8683], ["Ba", 0.0582, 0.5544, 0.9415], ["O", 0.1635, 0.8371, 0.9601], ["O", 0.8528, 0.8736, 0.9102], ["O", 0.5172, 0.0222, 0.6102], ["Lu", 0.9967, 0.9965, 0.8773], ["O", 0.3213, 0.2228, 0.9645], ["O", 0.6665, 0.5355, 0.5958], ["Ba", 0.4489, 0.4931, 0.6319], ["O", 0.4619, 0.6136, 0.6768], ["O", 0.7012, 0.3346, 0.9627], ["O", 0.2262, 0.5291, 0.7955], ["Lu", 0.4302, 0.0335, 0.8239], ["O", 0.0618, 0.8205, 0.7289], ["Ba", 0.299, 0.7974, 0.8827], ["O", 0.944, 0.2557, 0.7947], ["O", 0.6736, 0.8237, 0.8278], ["O", 0.5185, 0.7594, 0.7753], ["Lu", 0.1735, 0.7012, 0.8073], ["Ba", 0.3279, 0.6135, 0.7454], ["Lu", 0.1923, 0.603, 0.6189], ["O", 0.848, 0.655, 0.9608], ["O", 0.001, 0.6842, 0.9041], ["Ba", 0.2255, 0.3843, 0.6922], ["O", 0.6402, 0.102, 0.842], ["Ba", 0.6591, 0.4689, 0.9238], ["O", 0.9236, 0.9211, 0.6062], ["Lu", 0.5199, 0.808, 0.6945], ["O", 0.603, 0.1146, 0.7433], ["O", 0.497, 0.7177, 0.8851], ["Lu", 0.9367, 0.6784, 0.7605], ["Lu", 0.3571, 0.5046, 0.8804], ["O", 0.388, 0.4782, 0.8383], ["O", 0.5901, 0.9997, 0.9017], ["O", 0.825, 0.3521, 0.665], ["Lu", 0.8104, 0.7433, 0.8151], ["O", 0.4758, 0.0096, 0.9621], ["O", 0.5341, 0.3285, 0.8694], ["Lu", 0.0223, 0.4252, 0.7663], ["O", 0.754, 0.5604, 0.8446], ["O", 0.8409, 0.1734, 0.6091], ["Ba", 0.7832, 0.1836, 0.704], ["O", 0.7825, 0.3043, 0.9045], ["Lu", 0.9814, 0.824, 0.9344], ["Ba", 0.048, 0.6144, 0.6998], ["O", 0.324, 0.7772, 0.7053], ["O", 0.0051, 0.1985, 0.6666], ["O", 0.3279, 0.6436, 0.9592], ["O", 0.3632, 0.0414, 0.8636], ["O", 0.4757, 0.1697, 0.9172], ["O", 0.9744, 0.4916, 0.607], ["Ba", 0.6804, 0.9275, 0.6279], ["O", 0.8644, 0.0743, 0.8707], ["O", 0.3992, 0.3977, 0.91], ["O", 0.2774, 0.9157, 0.7952]]}, "definitions": "The barrier for holes is the channel's valence edge less the insulator's, and that for electrons is the insulator's conduction edge less the channel's. By our own rule, the glass's valence edge passes over one filled level for every 20 anions, which in oxides usually puts it 0.2 to 0.7 eV under the highest, and with nitrogen can put it further. Its conduction edge passes over up to as many empty levels that are spread over fewer than ten atoms.", "run_times": ["r²SCAN and HSE06 on the channel's crystal (4 atoms): 11 s on 16 vCPUs (Intel Xeon).", "melt, quench and vibrations of the glass with PET-MAD, 6 runs (90 atoms): 1,459 to 2,701 s each on 4 vCPUs (AMD EPYC).", "r²SCAN relaxation of the glass in the DFT code, 6 runs (90 atoms): 147 to 677 s each on 16 vCPUs (AMD EPYC, Intel Xeon).", "levels of the glass in the DFT code, once with HSE06 and twice with dielectric-dependent PBE0, 6 runs (90 atoms): 462 to 1,016 s each on 16 vCPUs (AMD EPYC, Intel Xeon).", "melt and quench of the insulator on the channel with PET-MAD, 10 runs (276 atoms): 1,076 to 1,989 s each on 16 vCPUs (AMD EPYC).", "r²SCAN relaxation of the stack in the DFT code, 10 runs (366 atoms): 608 to 1,109 s each on 16 vCPUs (AMD EPYC, Intel Xeon)."]}